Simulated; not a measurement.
{"formula": "Ba2In4Ga3Sn", "space_group": "P-4m2", "property": "relaxed structure and formation energy", "method": {"name": "r²SCAN", "program": "dft", "known_error": "On alloys and other crystals with few anions or none in our tests, it missed measured formation enthalpies by 0.05 eV per atom and volumes by 1.5% on average. Its competing phases and elements may have used any of our builds. Put on one zero, their energies agreed within 0.13 meV per atom in nine of ten, but about one magnetic run in fifty ended in another state."}, "notes": ["A learned potential took the relaxation's first steps, and DFT finished it. No distortion of lower symmetry was looked for, except any that an order of spins or orbitals brings, so the crystal may be unstable against one.", "The values with spin–orbit coupling rest on a further run, with no atom moved. All the others leave it out.", "The hull is built from a list of measured and predicted phases of these elements, in the same method. Most of those were relaxed by a learned potential and then loosely by DFT, which in a few left the potential's cell as it was.", "The states at the Fermi level are averaged over about 0.1 eV.", "A label such as In1 counts that element's sites, in the structure's order.", "Our list of phases has no other structure of this formula, so none was compared.", "r²SCAN puts grey tin, the reference for Sn, about 0.1 eV per atom too far below white tin, the metal (against the real difference in Mehl et al., arXiv:2010.07168). So a metal's formation energy can be about 0.1 eV too high for each Sn atom, as our fit to measured intermetallics also finds, with a wide scatter. That changes its energy above the hull only where elemental Sn is a competing phase."], "structure": {"cell": {"a": 4.919, "c": 11.386}, "sites": [["Ba", "2g", 0, 0.5, 0.247], ["In", "1a", 0, 0, 0], ["In", "1b", 0.5, 0.5, 0], ["In", "2g", 0, 0.5, 0.6369], ["Ga", "1c", 0.5, 0.5, 0.5], ["Ga", "2g", 0, 0.5, 0.8738], ["Sn", "1d", 0, 0, 0.5]], "relaxed_in": "r²SCAN", "before_relaxation": {"source": "a calculated one from the Alexandria database", "space_group": "P-4m2", "cell": {"a": 4.944, "c": 11.616}, "sites": [["Ba", "2g", 0, 0.5, 0.2469], ["In", "1a", 0, 0, 0], ["In", "1b", 0.5, 0.5, 0], ["In", "2g", 0, 0.5, 0.6379], ["Ga", "1c", 0.5, 0.5, 0.5], ["Ga", "2g", 0, 0.5, 0.8732], ["Sn", "1d", 0, 0, 0.5]]}}, "values": {"formation_energy_eV_per_atom": -0.47, "energy_above_hull_meV_per_atom": 29, "cohesive_energy_eV_per_atom": 3.01, "band_gap_eV": 0.0, "states_at_fermi_level_per_eV_per_atom": 0.23, "unenhanced_sommerfeld_coefficient_mJ_per_K2_per_mol_of_atoms": 0.55, "density_g_per_cm3": 6.4, "volume_Å3_per_atom": 27.55, "magnetic_order": "none", "formation_energy_with_spin_orbit_eV_per_atom": -0.473, "band_gap_with_spin_orbit_eV": 0.0, "states_at_fermi_level_with_spin_orbit_per_eV_per_atom": 0.24, "dimensions_of_bonding": 3, "is_polar": false, "nearest_neighbours_Å": {"In–Ga": 2.7, "In–Sn": 2.91, "Ba–In": 3.72}, "neighbours": {"Ba": "8 In (4 at 3.72 and 4 at 3.74 Å), 6 Ga (4 at 3.74 and 2 at 3.79 Å) and 2 Sn at 3.79 Å", "In1 and In2": "4 Ga at 2.85 Å, 4 In at 3.48 Å and 4 Ba at 3.74 Å [distorted cuboctahedron]", "In3": "3 Ga (1 at 2.70 and 2 at 2.91 Å), 2 Sn at 2.91 Å and 4 Ba at 3.72 Å", "Ga1": "4 In at 2.91 Å, 4 Sn at 3.48 Å and 4 Ba at 3.79 Å [distorted cuboctahedron]", "Ga2": "5 In (1 at 2.70 and 4 at 2.85 Å) and 4 Ba at 3.74 Å", "Sn": "4 In at 2.91 Å, 4 Ga at 3.48 Å and 4 Ba at 3.79 Å [distorted cuboctahedron]"}, "lowest_mixture_of_other_formulas": [{"formula": "BaIn4", "space_group": "I4/mmm", "share_of_atoms": 0.5, "formation_energy_eV_per_atom": -0.513, "structure_is_from": "the Materials Project"}, {"formula": "BaGa4", "space_group": "I4/mmm", "share_of_atoms": 0.375, "formation_energy_eV_per_atom": -0.509, "structure_is_from": "the Materials Project"}, {"formula": "BaSn2", "space_group": "P-3m1", "share_of_atoms": 0.075, "formation_energy_eV_per_atom": -0.696, "structure_is_from": "the Materials Project"}, {"formula": "Sn", "share_of_atoms": 0.05}], "energy_above_that_mixture_meV_per_atom": 29}, "notes_on_the_results": {"notes": ["The formation energy is relative to bcc Ba, tetragonal In, α-Ga and grey Sn.", "No moments survive from a start with parallel spins."]}, "run_times": {"relaxation_and_ground_state": ["The learned potential PET-MAD, first guess at the structure, which DFT may not use (10 atoms): 11 s on 4 vCPUs (AMD EPYC).", "r²SCAN single point, 4 runs (10 atoms): from 12 s (147 k-points, light settings) to 23 s (294 k-points) on 4 vCPUs (AMD EPYC), summing to 75 s.", "r²SCAN relaxation (10 atoms, 144 k-points, 5 steps): 15 s on 16 vCPUs (AMD EPYC).", "r²SCAN single point with band energies (10 atoms, 192 k-points, bands at 104 k-points): 14 s on 16 vCPUs (AMD EPYC).", "r²SCAN single point with density of states (10 atoms, 72 k-points, 576-point k-mesh for the density of states): 25 s on 4 vCPUs (AMD EPYC).", "r²SCAN+SOC single point with density of states (10 atoms, 72 k-points, 576-point k-mesh for the density of states): 32 s on 16 vCPUs (AMD EPYC).", "Together these used 24 vCPU-minutes."]}}